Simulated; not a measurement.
{"formula": "GdRh2", "space_group": "Fd-3m", "property": "plasma frequency and Fermi velocity", "method": {"name": "r²SCAN", "program": "The DFT code and BoltzTraP2 26.3.1", "known_error": "In our tests on 28 metals, its plasma frequencies missed the measured ones by 13% in the median and were mostly too high, most of all in the magnets Fe and FeSn, at 1.7 and 2.6 times the measured."}, "notes": ["BoltzTraP2 interpolated the bands from 73 irreducible k-points. The sums over the Fermi surface are at 300 K, without spin–orbit coupling. The plasma frequency is Drude's, unscreened. All electrons are taken to have one mean free path λ, which isn't calculated. Correlations that make electrons heavier are left out.", "These are the figures of the magnetic order that is given, and can change much with that order.", "The remaining notes are on the crystal's structure and ground state.", "r²SCAN can choose the wrong magnetic order in a metal."], "values": {"plasma_frequency_eV": 3.52, "rms_fermi_velocity_1e5_m_per_s": 4.13, "resistivity_times_mean_free_path_1e-16_ohm_m2": 18.3, "spin_polarisation_of_current_percent": -41}, "structure": {"origin_choice": 2, "cell": {"a": 7.523}, "sites": [["Gd", "8a", 0.125, 0.125, 0.125], ["Rh", "16d", 0.5, 0.5, 0.5]], "relaxed_in": "r²SCAN", "starting_structure": "a calculated one from the Materials Project"}, "ground_state": {"method": "r²SCAN", "program": "dft", "energy_above_hull_meV_per_atom": 0, "magnetic_order": "ferromagnetic"}, "notes_on_the_results": {"notes": ["The mean plasma frequency is 1.91 eV for the majority spin and 2.96 eV for the minority spin, which add in squares. In these sums the two spins have 0.27 and 0.22 states per eV and atom, with root-mean-square velocities of 3.02 and 5.19 × 10⁵ m/s. With one relaxation time, the current's spin polarisation is 41%, in favour of the minority spin."]}, "run_times": {"this_property": ["r²SCAN single point with band energies, 2 runs (6 atoms, 1,024 k-points, spin-polarised): 19 s (bands at 35 k-points) and 22 s (bands at 73 k-points) on 4 vCPUs (AMD EPYC).", "r²SCAN single point with band energies (6 atoms, 1,024 k-points, bands at 320 k-points, spin-polarised): 14 s on 16 vCPUs (AMD EPYC).", "BoltzTraP2, band interpolation and Boltzmann transport, 2 runs (6 atoms, 10 bands): 9 s (73 irreducible k-points) and 13 s (35 irreducible k-points) on 4 vCPUs.", "Together these used 7.9 vCPU-minutes."]}}